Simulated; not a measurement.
{"formula": "BaV6O11", "space_group": "P6_3/mmc", "property": "relaxed structure and ground state", "method": {"name": "r²SCAN0", "program": "dft", "in_general": "The crystal is relaxed with density functional theory in a plane-wave PAW code, using r²SCAN0, a hybrid of r²SCAN with a quarter of exact exchange, with spin. DFT starts from a learned potential's guess (PET-MAD or PET-OMat) where that lies near the starting structure, and from the starting structure too where the guess goes far. A few collinear magnetic orders are tried wherever a moment survives, and the relaxation keeps the starting symmetry unless such an order lowers it. All this is at 0 K, for perfectly ordered crystals, without zero-point energy, spin–orbit coupling, a Hubbard U or long-range dispersion forces. Here r²SCAN relaxes each crystal first and searches its magnetic orders. r²SCAN0 then relaxes it again on a coarser k-mesh, and its energy is corrected to the usual mesh by the change that r²SCAN shows between the two. In HSE06, where we tested it, that leaves an error of about 2 meV per atom in an insulator, and up to 20 in a metal. Where both functionals give a crystal no moments and a gap of over 0.15 eV, and r²SCAN shows that the coarser mesh displaces its structure, that is corrected in the same way."}, "caution": "Some of these results are doubtful; see the notes after them.", "structure": {"cell": {"a": 5.822, "c": 13.241}, "sites": [["Ba", "2c", "1/3", "2/3", 0.25], ["V", "2d", "1/3", "2/3", 0.75], ["V", "4e", 0, 0, 0.1467], ["V", "6g", 0.5, 0, 0], ["O", "4f", "1/3", "2/3", 0.5832], ["O", "6h", 0.8512, 0.7024, 0.25], ["O", "12k", 0.1754, 0.3508, 0.0763]], "relaxed_in": "r²SCAN0", "starting_structure": "a calculated one from the Materials Project", "before_relaxation": {"space_group": "P6_3/mmc", "cell": {"a": 5.818, "c": 13.258}, "sites": [["Ba", "2c", "1/3", "2/3", 0.25], ["V", "2d", "1/3", "2/3", 0.75], ["V", "4e", 0, 0, 0.1467], ["V", "6g", 0.5, 0, 0], ["O", "4f", "1/3", "2/3", 0.5859], ["O", "6h", 0.8505, 0.701, 0.25], ["O", "12k", 0.1703, 0.3406, 0.0788]]}}, "values": {"volume_Å3_per_atom": 10.8, "density_g_per_cm3": 5.29, "formation_energy_eV_per_atom": -3.082, "band_gap_eV": 2.89, "least_direct_gap_eV": 2.93, "magnetic_order": "ferromagnetic", "net_spin_moment_μB_per_formula_unit": 10.0, "largest_atomic_spin_moment_μB": 1.55}, "notes_on_the_results": {"notes": ["Relaxed BaV₆O₁₁: space group P6_3/mmc, 36 atoms in the primitive cell, 10.80 Å³ per atom, 5.29 g/cm³", "Neighbours: Ba has 12 O (6 at 2.80 and 6 at 2.92 Å) [BaO₁₂ anticuboctahedron]. V1 has 5 O (3 at 1.86 and 2 at 2.21 Å) [VO₅ trigonal bipyramid]. V2 has 6 O (3 at 2.00 and 3 at 2.03 Å) [VO₆ octahedron, angles 80 to 100°]. V3 has 6 O (4 at 1.92 and 2 at 2.01 Å) [VO₆ octahedron, angles 84 to 96°]. O1 has 4 V (3 at 2.01 and 1 at 2.21 Å). O2 has 3 V (1 at 1.86 and 2 at 2.03 Å) and 2 Ba at 2.92 Å. O3 has 3 V (2 at 1.92 and 1 at 2.00 Å) and 1 Ba at 2.80 Å. The shortest V–V distance is 2.73 Å and Ba–V 3.36 Å.", "Formation energy: −3.082 eV per atom, from bcc Ba (space group Im-3m), bcc V (space group Im-3m, ferromagnetic in the lowest state that our search found in r²SCAN0, unlike the real metal) and O₂ molecules.", "Magnetism: ferromagnetic, with a net moment of 10.00 μB per formula unit (μ₀M = 0.600 T). The moments within atomic spheres, whose radii are about 0.4 of each atom's shortest bond and so grow with it, are V1 1.48; V2 1.55; V3 1.52 and 0.85; O1 0.03 μB. This order is the lowest that a search in r²SCAN found from 11 collinear starts. r²SCAN ranked the orders without a gap, which changes the couplings, so an order that wasn't tried in r²SCAN0 may lie lower. r²SCAN0 didn't give both parallel and opposed spins in states that can be compared, so no energy between orders is given. In r²SCAN itself, the best order with opposed spins lies 21 meV per V above parallel spins.", "The d or f electrons can settle in several states. Started from orbitals that a U had ordered, they end 29 meV per atom lower than from the usual start, before r²SCAN0 moves any atom, and that state is given. The U itself isn't in the result.", "This state strains the crystal by up to 0.5% and shifts atoms by up to 0.08 Å, which is averaged out in the structure above. Before that averaging, 1/3 of V3 has 6 O (2 at 1.85, 2 at 1.95 and 2 at 1.99 Å), 1/3 has 6 O (2 at 1.87, 2 at 1.93 and 2 at 1.98 Å) and 1/3 has 6 O (2 at 1.96, 2 at 1.98 and 2 at 2.07 Å); V2 has 6 O at 1.97 to 2.06 Å; V1 has 5 O (1 at 1.84, 2 at 1.87 and 2 at 2.21 Å).", "r²SCAN0 began from r²SCAN's result, and ran on a coarser k-mesh. r²SCAN makes this crystal a metal, unlike r²SCAN0, so it can't correct the energy for that mesh, which may leave it off by a few meV per atom.", "r²SCAN had relaxed the crystal to 10.71 Å³ per atom.", "Band gap (r²SCAN0): 2.89 eV, indirect, from M to Γ. Both edges belong to the majority spin. The least direct gap within one spin is 2.93 eV, at a point near k = (0.4, 0.12, 0.02). Here k is in the reciprocal axes of the conventional cell. On this structure r²SCAN has no gap."]}, "run_times": {"this_calculation": ["The learned potential PET-OMat, first guess at the structure, which DFT may not use (36 atoms): 14 s on 4 vCPUs (Intel Xeon).", "r²SCAN single point, 2 runs (36 atoms): 17 s (75 k-points, light settings) and 28 s (32 k-points, spin-polarised) on 4 vCPUs.", "r²SCAN single point, 12 runs (36 atoms, spin-polarised): from 8 s (75 k-points, light settings) to 3.6 min (324 k-points) on 16 vCPUs, summing to 13 min.", "r²SCAN relaxation, 2 runs (36 atoms, 147 k-points, spin-polarised): 32 s (6 steps) and 82 s (8 steps) on 16 vCPUs (AMD EPYC).", "r²SCAN single point, 3 runs (spin-polarised, light settings): from 92 s (36 atoms, 75 k-points) to 13 min (72 atoms, 50 k-points) on 16 vCPUs, summing to 21 min.", "r²SCAN+U single point, 2 runs (36 atoms): 36 s (50 k-points, light settings) and 93 s (32 k-points, spin-polarised) on 4 vCPUs (Intel Xeon).", "r²SCAN+U single point (72 atoms, 25 k-points, spin-polarised, light settings): 4.3 min on 16 vCPUs (Intel Xeon).", "r²SCAN+U search for the lowest filling of the orbitals, 2 runs (36 atoms, 18 k-points, spin-polarised, light settings): 16 s to 8.1 min each on 16 vCPUs.", "r²SCAN+U single point, 14 runs (36 atoms, spin-polarised): from 9 s (32 k-points, light settings) to 4.5 min (147 k-points) on 16 vCPUs, summing to 15 min.", "r²SCAN0 single point, 3 runs (36 atoms, 50 k-points, spin-polarised): 24 min to 1.8 h each on 32 vCPUs, summing to 2.7 h.", "PBEsol+U single point, 2 runs (36 atoms, 18 k-points, spin-polarised): 45 to 89 s each on 4 vCPUs (Intel Xeon).", "PBEsol+U search for the lowest filling of the orbitals, 2 runs (36 atoms, 18 k-points, spin-polarised, light settings): 4.5 to 8.9 min each on 16 vCPUs (AMD EPYC).", "PBEsol+U single point (36 atoms, 18 k-points, spin-polarised): 27 s on 4 vCPUs (Intel Xeon).", "PBEsol+U single point (36 atoms, 18 k-points, spin-polarised): 27 s on 16 vCPUs (AMD EPYC).", "r²SCAN0 single point, 2 runs (36 atoms, spin-polarised): 2.1 min (48 k-points) and 3.8 min (50 k-points) on 32 vCPUs (AMD EPYC).", "r²SCAN0 relaxation (36 atoms, 50 k-points, spin-polarised, 16 steps): 6.6 h on 32 vCPUs (Intel Xeon).", "r²SCAN0 relaxation, with its SCF unconverged (36 atoms, 50 k-points, spin-polarised): 10 min on 32 vCPUs (Intel Xeon).", "r²SCAN0 relaxation, unfinished (36 atoms, 50 k-points, spin-polarised): 10 h on 32 vCPUs (Intel Xeon).", "r²SCAN single point with band energies, 2 runs (36 atoms, 240 k-points, spin-polarised): 58 s (bands at 5 k-points) and 2.0 min (bands at 187 k-points) on 16 vCPUs (AMD EPYC).", "r²SCAN0 single point with band energies (36 atoms, 48 k-points, bands at 8 k-points, spin-polarised): 4.6 min on 32 vCPUs (Intel Xeon).", "Together these used 651 vCPU-hours."]}}